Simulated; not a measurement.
{"formula": "K3YU2O9", "space_group": "P-3m1", "property": "electric field gradients and quadrupole couplings", "method": {"name": "r²SCAN", "program": "dft", "known_error": "In our tests on 74 crystals, 83 quadrupole couplings of various elements lay typically 10% from the measured ones, and within 25% four times in five, though small ones can be far off."}, "notes": ["The gradients are for atoms at rest. Vzz is the tensor's principal value of largest size. A coupling is the size of eQVzz/h, for the isotope's tabulated quadrupole moment Q (Stone, IAEA, INDC(NDS)-0833, 2021). A site's number counts its element's sites in the structure's order. The gradients are calculated with harder PAW data than usual, which can change the gradients at elements other than U by about a tenth.", "Spin–orbit coupling is left out, which can move the gradients at and beside U. In our tests it moved some heavy elements' by next to nothing, and Bi's in Bi₂Se₃ by over half.", "The remaining notes are on the crystal's structure and ground state.", "Where empty 5f levels set the gap, that in r²SCAN can be far narrower than a hybrid functional's, and we haven't tested it against measurement.", "With spin–orbit coupling a gap in r²SCAN is usually too narrow, so it needn't be nearer the real one than the gap without."], "structure": {"cell": {"a": 6.06, "c": 7.424}, "sites": [["K", "1a", 0, 0, 0], ["K", "2d", "1/3", "2/3", 0.3388], ["Y", "1b", 0, 0, 0.5], ["U", "2d", "1/3", "2/3", 0.8315], ["O", "3e", 0.5, 0, 0], ["O", "6i", 0.1743, 0.8257, 0.677]], "relaxed_in": "r²SCAN", "starting_structure": "a calculated one from the Alexandria database"}, "values": {"sites": {"K1": {"Vzz_1e21_V_per_m2": -0.23, "asymmetry": 0.0, "isotope": "39K", "quadrupole_coupling_size_MHz": 0.34, "highest_NQR_line_MHz": 0.17}, "K2": {"Vzz_1e21_V_per_m2": 0.102, "asymmetry": 0.0, "isotope": "39K", "quadrupole_coupling_size_MHz": 0.149, "highest_NQR_line_MHz": 0.074}, "Y": {"Vzz_1e21_V_per_m2": -0.53, "asymmetry": 0.0}, "U": {"Vzz_1e21_V_per_m2": 5.53, "asymmetry": 0.0, "Vzz_axis": "along c"}, "O1": {"Vzz_1e21_V_per_m2": 3.13, "asymmetry": 0.02, "isotope": "17O", "quadrupole_coupling_size_MHz": 1.94, "highest_NQR_line_MHz": 0.582}, "O2": {"Vzz_1e21_V_per_m2": 0.75, "asymmetry": 0.19, "isotope": "17O", "quadrupole_coupling_size_MHz": 0.463, "highest_NQR_line_MHz": 0.138}}}, "ground_state": {"method": "r²SCAN", "program": "dft", "energy_above_hull_meV_per_atom": 9, "magnetic_order": "none"}, "run_times": {"this_property": ["r²SCAN single point with electric field gradients (15 atoms, 144 k-points, 800 eV cutoff): 28 s on 4 vCPUs (AMD EPYC)."]}}